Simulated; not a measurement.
{"formula": "Mg3CdTe4", "space_group": "P-43m", "property": "surface energy and band edges", "of": {"face": "(1 0 0)", "terminations": ["Mg (out of MgCd), with 2 Te at 1.63 Å beneath it as cut", "Cd (out of MgCd), with 2 Te at 1.63 Å beneath it as cut"]}, "method": {"name": "r²SCAN+rVV10 on a slab, with HSE06 for the band edges that are marked so", "program": "dft", "known_error": "In our tests on ten faces, ionisation energies were on average 0.4 eV off in HSE06 and 0.8 in r²SCAN, and up to 1.1 and 1.7 too low (MgO), and seven faces' affinities 0.3 and 0.4 eV off on average, and up to 0.9 and 1.2; the surface energy is untested."}, "notes": ["The band edges are the crystal's own, and leave out the face's states in the gap, which either side may hold.", "The cut shares one plane's atoms unevenly between the two sides, and a face that ends in a whole plane can have very different values.", "The cut breaks 4.8 Cd–Te (2.83 Å) and 4.8 Mg–Te (2.79 Å) bonds per nm², for the two new faces together.", "The slab's two sides differ, so its energy and stress are their means, and any pair of numbers is in the order of the terminations.", "The slab is bare and stoichiometric. A learned potential (PET-OMat) chose its cut and starting positions, from which r²SCAN+rVV10 relaxed it, with its middle held. A reconstruction may have been missed.", "The remaining notes are on the crystal's structure and ground state.", "The gap in r²SCAN+rVV10 is typically 20 to 30% too narrow, by our tests.", "With spin–orbit coupling a gap in r²SCAN+rVV10 is usually too narrow, so it needn't be nearer the real one than the gap without."], "caution": "Some of these results are doubtful; see the notes after them.", "values": {"mean_surface_energy_J_per_m2": 0.55, "ionisation_energy_eV": [7.08, 5.85], "electron_affinity_eV": [4.67, 3.44], "ionisation_energy_hse06_eV": [7.29, 6.05], "electron_affinity_hse06_eV": [4.54, 3.29], "filled_surface_states_above_valence_top_eV": 0.75, "mean_tensile_surface_stress_averaged_over_directions_N_per_m": -0.3, "outer_atoms_move_out_from_slab_middle_A": [{"Mg": -2.47}, {"Cd": -1.49}]}, "structure": {"cell": {"a": 6.458}, "sites": [["Mg", "3c", 0, 0.5, 0.5], ["Cd", "1a", 0, 0, 0], ["Te", "4e", 0.253, 0.253, 0.253]], "relaxed_in": "r²SCAN+rVV10", "starting_structure": "an ordered model of a disordered alloy, made by putting other elements into a structure from the Materials Project or the Crystallography Open Database and relaxing it with the learned potential PET-OMat", "slab": {"atoms": 24, "thickness_A": 19.4, "surface_cell": {"a": 6.46, "b": 6.46, "gamma": 90.0}}}, "ground_state": {"method": "r²SCAN+rVV10", "program": "dft", "energy_above_hull_meV_per_atom": 2, "magnetic_order": "none"}, "notes_on_the_results": {"notes": ["Relaxing moves Mg atoms by up to 2.5 Å, so the values are of a face that has rearranged, and may no longer end as it was cut.", "The values leave out spin–orbit coupling, which takes the crystal's gap from 2.41 to 2.15 eV, and can move both band edges.", "Another cut of this face gives 0.62 J/m²."]}, "run_times": {"this_property": ["The learned potential PET-OMat, first guess at the structure, which DFT may not use (8 atoms): 7 s on 4 vCPUs (Intel Xeon).", "The learned potential PET-OMat, screening and relaxations of candidate slabs, 3 runs (at most 128 atoms): from 74 s (1 face) to 3.6 min (9 faces) on 16 vCPUs (AMD EPYC), summing to 6.5 min.", "r²SCAN+rVV10 single point, 10 runs (cell with vacuum): from 12 s (32 atoms, 2 k-points) to 62 s (48 atoms, 8 k-points) on 16 vCPUs (AMD EPYC), summing to 5.1 min.", "r²SCAN+rVV10 single point, 8 runs: from 10 s (8 atoms, 72 k-points) to 27 s (24 atoms, 4 k-points, cell with vacuum) on 4 vCPUs, summing to 2.0 min.", "r²SCAN+rVV10 relaxation in a fixed cell, 8 runs (cell with vacuum): from 12 s (16 atoms, 9 k-points, 4 steps) to 91 s (48 atoms, 6 k-points, 6 steps) on 16 vCPUs (AMD EPYC), summing to 4.9 min.", "r²SCAN+rVV10 single point with band energies, 4 runs (cell with vacuum): from 19 s (24 atoms, 16 k-points, bands at 11 k-points) to 2.2 min (48 atoms, 8 k-points, bands at 17 k-points) on 16 vCPUs (AMD EPYC), summing to 4.1 min.", "r²SCAN+rVV10 single point with band energies (8 atoms, 32 k-points, bands at 1 k-point): 7 s on 4 vCPUs (AMD EPYC).", "HSE06 single point (8 atoms, 32 k-points): 7 s on 16 vCPUs (AMD EPYC).", "HSE06 single point, 4 runs (cell with vacuum): from 89 s (16 atoms, 4 k-points) to 6.4 min (24 atoms, 4 k-points) on 16 vCPUs (AMD EPYC), summing to 15 min.", "Together these used 9.6 vCPU-hours.", "These runs were for 4 cuts of its faces together."]}}